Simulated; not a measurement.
{"subject": "Diffusion of Sn along the coincidence interface of Mo(110) with Si-terminated 3C-SiC(111)", "series": ["Solutes and the host's own atoms diffusing along the coincidence interface of Mo(110) with Si-terminated 3C-SiC(111), in which the moving element changes", "Diffusion of Sn along interfaces of Mo (bcc), in which the liner or cap changes"], "method": "Plane-wave PAW r²SCAN, at a cutoff of 450 eV, with no spin–orbit coupling, zero-point energy, tunnelling or entropy. The periodic cell has 150 sites and one defect, 8.2 Å from its images. Its size is fixed, as are the atoms at its second interface, 13.0 Å away through the Mo and 10.1 Å on the other side. The perfect crystal's cell has 128 sites, and meshes that are about as dense. A learned potential proposed the defect's forms and the hops between them, some of several atoms at once, from 4.5 Å into the Mo, where heights are negative, to 1.0 Å beyond the interface. The guest wasn't tried on the sites of the SiC or inside that, where it may lie lower. An optimiser of ours then relaxed on r²SCAN's forces the forms that might be lowest, and the forms and saddles of the lowest routes, aiming at 0.03 eV/Å, on 5 k-points and with a Gaussian smearing of 0.25 eV. Those runs had no spin. It passed by those of the host's hops that the potential, corrected by the case's DFT results, put about 0.3 eV or more under their route's top. For some lesser hop it found only a path that stays under the route's top, and no saddle. Hops in which atoms pass from site to site in a ring round the cell were left out. Each relaxed hop was traced from end to end, in steps that move no atom by more than about 1 Å, so a short one may have no points but its ends and its top. No frequencies were calculated. Each energy is a single point on 30 k-points, with a search for lower electronic states, extrapolated from a smearing of 0.15 eV. There the program solves a few k-points and interpolates to the rest, and the search's trials take a coarser mesh. The other methods are such single points on r²SCAN's deciding structures, on 30 k-points, scaled to their own volume of Mo: PBEsol (390 eV, lengths × 0.9932) and RPBE (390 eV, lengths × 1.008). Lengths, charges and moments are r²SCAN's. A route is a chain of hops that carries Sn on without end, at least partly along the named direction, and its migration barrier is its highest point over that defect's lowest form. A guest and its vacancy or extra atom travel together, within about half the cell's width, so routes on which they part are left out. Each activation energy counts from the lowest state in its own cell, so where the interface binds the mover it can have a higher one than the crystal and still carry more. An activation energy adds the cost of forming that defect from the lowest state of Sn in the same cell, with the host's atoms taken from or given to the perfect crystal.", "known_errors": "In random cases without a gap, a second search, twice as hard and on another potential, changed the easiest direction's value by 0.03 eV on average (2% of the mean value), and by over 0.1 eV in 4 of 32, and the other direction's by 0.02 eV on average (1% of the mean value), and by over 0.1 eV in 3 of 32. In tests, mostly of metals' grain boundaries, a new search in a cell of about twice the area changed the easiest direction's value by 0.15 eV on average (8% of the mean value), and by over 0.1 eV in 7 of 12, and the other direction's by 0.13 eV on average (6% of the mean value), and by over 0.1 eV in 3 of 11. One ordered boundary or interface at 0 K isn't a real one, which is more disordered and has many routes.", "lab_check": "This sort missed its lab check, of activation energies along wires' interfaces. Differences between liners or caps were off by 0.39 eV, or 128% of their measured size. Real liners and caps are often amorphous, and ours are crystals.", "clean_interface": {"method": "r²SCAN", "surface_cells_of_wire_and_partner": [6, 5], "angle_between_their_shortest_lattice_vectors_deg": 19.5, "wire_strain_percent": 0, "partner_principal_strains_percent": [2.3, 0.2], "wire_thickness_A": 13.0, "partner_thickness_A": 10.2, "wire_atoms_in_a_full_layer": 12, "wire_atoms_added_at_the_interface": -2, "wires_outer_layers": [{"atoms": 10, "spacing_from_the_partners_first_layer_A": 1.9}], "pairs_across_the_interface": {"Mo-C": {"shortest_A": 2.52, "within_2.76_A": {"pairs_per_nm2": 11.9, "mean_A": 2.53}}, "Mo-Si": {"shortest_A": 2.52, "within_3.18_A": {"pairs_per_nm2": 35.6, "mean_A": 2.62}}}, "work_of_separation_J_m2": 4.15, "parted_face": "The faces keep the interface's own arrangement or number of atoms, so they aren't both perfect.", "work_of_adhesion_against_a_perfect_face_J_m2": 3.71, "work_of_parting_one_layer_within_the_wire_J_m2": 5.89, "found_by": "learned potentials' searches over translations and the number of the wire's atoms, with the lowest forms relaxed in r²SCAN. The orientation and termination were chosen, and the interface was kept sharp."}, "doubts": ["Some of these results are doubtful; see the notes after them."], "in_the_perfect_crystal": [{"defect": "Sn on a site", "searched": {"PET-MAD": {"starts": 5, "forms": 1}, "r²SCAN": {"forms": 1}}, "forms": [{"form": "A", "Sn": {"neighbours_A": {"Mo": [2.8, 2.8, 2.8, 2.8, 2.8, 2.8, 2.8, 2.8, 3.14, 3.14, 3.14, 3.14, 3.14, 3.14]}, "next_atom_beyond_those_A": 4.47, "Voronoi_volume_A3": 16.5, "from_the_nearest_Mo_site_A": 0.0, "Bader_charge_e": -0.22}, "over_the_lowest_form_eV": {"r²SCAN": 0.0}}], "lowest_form_over_the_lowest_state_of_Sn_here_eV": {"r²SCAN": 0.0, "PBEsol": 0.0, "RPBE": 0.0}}, {"defect": "Sn in place of Mo, with one Mo vacancy", "searched": {"PET-MAD": {"starts": 25, "forms": 6, "paths": 15}, "r²SCAN": {"forms": 2, "paths": 2}}, "forms": [{"form": "A", "Sn": {"neighbours_A": {"Mo": [2.75, 2.75, 2.75, 2.87, 2.87, 2.87, 3.0, 3.0, 3.0, 3.01, 3.29, 3.29, 3.3]}, "next_atom_beyond_those_A": 4.22, "Voronoi_volume_A3": 18.6, "from_the_nearest_Mo_site_A": 0.28, "Bader_charge_e": -0.2}, "emptiest_Mo_site_before_it_was_emptied": {"neighbours_A": {"Mo": [2.73, 2.73, 2.73, 2.73, 2.73, 2.73, 2.73, 2.73, 3.15, 3.15, 3.15, 3.15, 3.15, 3.15]}, "next_atom_beyond_those_A": 4.46, "Voronoi_volume_A3": 15.6}, "nearest_atom_to_that_site_now_A": 2.45, "Sn_to_that_A": 2.45, "over_the_lowest_form_eV": {"r²SCAN": 0.0}}, {"form": "B", "Sn": {"neighbours_A": {"Mo": [2.8, 2.8, 2.8, 2.8, 2.8, 2.8, 2.81, 2.81, 3.12, 3.12, 3.12, 3.13, 3.15, 3.15]}, "next_atom_beyond_those_A": 4.45, "Voronoi_volume_A3": 16.5, "from_the_nearest_Mo_site_A": 0.02, "Bader_charge_e": -0.22}, "emptiest_Mo_site_before_it_was_emptied": {"neighbours_A": {"Mo": [2.73, 2.73, 2.73, 2.73, 2.73, 2.73, 2.73, 2.73, 3.15, 3.15, 3.15, 3.15, 3.15, 3.15]}, "next_atom_beyond_those_A": 4.46, "Voronoi_volume_A3": 15.6}, "nearest_atom_to_that_site_now_A": 2.68, "Sn_to_that_A": 4.43, "over_the_lowest_form_eV": {"r²SCAN": 0.63}}], "lowest_form_over_the_lowest_state_of_Sn_here_eV": {"r²SCAN": 2.4, "PBEsol": 2.34, "RPBE": 2.13}, "main_hops": [{"hop": 1, "between_forms": ["A", "A"], "atoms_that_move_A": [["Sn", 2.18]], "Sn_at_the_top": {"neighbours_A": {"Mo": [2.72, 2.72, 2.72, 2.72, 2.72, 2.72]}, "next_atom_beyond_those_A": 3.41, "Voronoi_volume_A3": 20.2, "Bader_charge_e": -0.08}, "top_over_its_two_ends_eV": {"r²SCAN": [0.61, 0.61]}, "top_over_the_lowest_form_eV": {"r²SCAN": 0.61}}, {"hop": 2, "between_forms": ["A", "B"], "atoms_that_move_A": [["Mo", 2.67]], "Mo_at_the_top": {"neighbours_A": {"Mo": [2.63, 2.67, 2.67, 2.7, 2.7, 2.78, 3.18, 3.18], "Sn": [3.08]}, "next_atom_beyond_those_A": 3.58, "Voronoi_volume_A3": 19.2, "Bader_charge_e": 0.11}, "top_over_its_two_ends_eV": {"r²SCAN": [1.75, 1.12]}, "top_over_the_lowest_form_eV": {"r²SCAN": 1.75}}], "lowest_route_in_any_direction": {"hops_in_a_repeat": 7, "repeat_A": 2.74, "highest_hop": 2, "migration_barrier_eV": {"r²SCAN": 1.75, "PBEsol": 1.65, "RPBE": 1.58}}}, {"defect": "Sn as an interstitial, or on a site beside an interstitial Mo atom", "not_calculated": "The learned potential put this defect's forms, and any routes that it found, over 1 eV above another's."}], "at_the_interface": [{"defect": "Sn on a site", "searched": {"PET-MAD": {"starts": 27, "forms": 11}, "r²SCAN": {"forms": 6}}, "forms": [{"form": "A", "Sn": {"height_A": -3.13, "neighbours_A": {"Mo": [2.73, 2.78, 2.8, 2.81, 2.83, 2.86, 2.88, 2.91, 2.93, 2.99, 3.14, 3.22, 3.31]}, "next_atom_beyond_those_A": 4.12, "Voronoi_volume_A3": 16.9, "from_the_nearest_Mo_site_A": 0.11, "Bader_charge_e": -0.24}, "over_the_lowest_form_eV": {"r²SCAN": 0.0}}, {"form": "B", "Sn": {"height_A": -3.21, "neighbours_A": {"Mo": [2.61, 2.75, 2.77, 2.78, 2.8, 2.83, 2.84, 3.03, 3.16, 3.18, 3.23, 3.33]}, "next_atom_beyond_those_A": 3.63, "Voronoi_volume_A3": 17.5, "from_the_nearest_Mo_site_A": 0.02, "Bader_charge_e": -0.24}, "over_the_lowest_form_eV": {"r²SCAN": 0.01}}, {"form": "C", "Sn": {"height_A": -3.15, "neighbours_A": {"Mo": [2.62, 2.74, 2.78, 2.81, 2.82, 2.83, 2.87, 3.05, 3.14, 3.16, 3.18, 3.27, 3.28]}, "next_atom_beyond_those_A": 3.9, "Voronoi_volume_A3": 17.3, "from_the_nearest_Mo_site_A": 0.06, "Bader_charge_e": -0.22}, "over_the_lowest_form_eV": {"r²SCAN": 0.03}}], "lowest_form_over_the_lowest_state_of_Sn_here_eV": {"r²SCAN": 0.07, "PBEsol": 0.08, "RPBE": 0.18}}, {"defect": "Sn in place of Mo, with one Mo vacancy", "searched": {"PET-MAD": {"starts": 249, "forms": 221, "paths": 712}, "r²SCAN": {"forms": 26, "paths": 19, "further_tops_looked_at": 27}}, "forms": [{"form": "A", "Sn": {"height_A": -2.61, "neighbours_A": {"Mo": [2.84, 2.84, 2.84, 2.86]}, "next_atom_beyond_those_A": 3.16, "Voronoi_volume_A3": 22.4, "from_the_nearest_Mo_site_A": 0.62, "Bader_charge_e": 0.02}, "emptiest_Mo_site_before_it_was_emptied": {"height_A": -0.94, "neighbours_A": {"Mo": [2.45, 2.75, 3.0, 3.02, 3.05], "Si": [2.52, 2.62, 2.75], "C": [2.53]}, "next_atom_beyond_those_A": 3.13, "Voronoi_volume_A3": 16.7}, "nearest_atom_to_that_site_now_A": 1.84, "Sn_to_that_A": 1.84, "over_the_lowest_form_eV": {"r²SCAN": 0.0}}, {"form": "B", "Sn": {"height_A": -3.08, "neighbours_A": {"Mo": [2.74, 2.78, 2.79, 2.8, 2.82, 2.85, 2.86, 2.94, 2.96, 3.11, 3.28, 3.34]}, "next_atom_beyond_those_A": 3.97, "Voronoi_volume_A3": 17.9, "from_the_nearest_Mo_site_A": 0.18, "Bader_charge_e": -0.3}, "emptiest_Mo_site_before_it_was_emptied": {"height_A": -0.94, "neighbours_A": {"Mo": [2.45, 2.75, 3.0, 3.02, 3.05], "Si": [2.52, 2.62, 2.75], "C": [2.53]}, "next_atom_beyond_those_A": 3.13, "Voronoi_volume_A3": 16.7}, "nearest_atom_to_that_site_now_A": 2.27, "Sn_to_that_A": 2.86, "over_the_lowest_form_eV": {"r²SCAN": 0.67}}, {"form": "C", "Sn": {"height_A": -3.26, "neighbours_A": {"Mo": [2.6, 2.74, 2.75, 2.76, 2.77, 2.82, 2.85, 3.03, 3.11, 3.16, 3.21]}, "next_atom_beyond_those_A": 3.48, "Voronoi_volume_A3": 17.3, "from_the_nearest_Mo_site_A": 0.13, "Bader_charge_e": -0.27}, "emptiest_Mo_site_before_it_was_emptied": {"height_A": -0.94, "neighbours_A": {"Mo": [2.45, 2.75, 3.0, 3.02, 3.05], "Si": [2.52, 2.62, 2.75], "C": [2.53]}, "next_atom_beyond_those_A": 3.13, "Voronoi_volume_A3": 16.7}, "nearest_atom_to_that_site_now_A": 2.17, "Sn_to_that_A": 5.33, "over_the_lowest_form_eV": {"r²SCAN": 1.06}}, {"form": "D", "Sn": {"height_A": -3.09, "neighbours_A": {"Mo": [2.76, 2.77, 2.8, 2.82, 2.83, 2.85, 2.86, 2.87, 3.04, 3.1, 3.23, 3.26]}, "next_atom_beyond_those_A": 4.01, "Voronoi_volume_A3": 17.8, "from_the_nearest_Mo_site_A": 0.15, "Bader_charge_e": -0.32}, "emptiest_Mo_site_before_it_was_emptied": {"height_A": -0.97, "neighbours_A": {"Mo": [2.5, 2.96, 2.99, 3.0, 3.05, 3.09, 3.16, 3.18, 3.19, 3.21], "C": [2.54], "Si": [2.55, 2.62, 2.72]}, "next_atom_beyond_those_A": 3.91, "Voronoi_volume_A3": 16.4}, "nearest_atom_to_that_site_now_A": 2.24, "Sn_to_that_A": 3.01, "over_the_lowest_form_eV": {"r²SCAN": 1.42}}, {"form": "E", "Sn": {"height_A": -3.11, "neighbours_A": {"Mo": [2.73, 2.76, 2.77, 2.78, 2.8, 2.82, 2.88, 2.93, 2.95, 3.14, 3.19, 3.29]}, "next_atom_beyond_those_A": 3.75, "Voronoi_volume_A3": 17.3, "from_the_nearest_Mo_site_A": 0.16, "Bader_charge_e": -0.31}, "emptiest_Mo_site_before_it_was_emptied": {"height_A": -3.18, "neighbours_A": {"Mo": [2.46, 2.66, 2.72, 2.72, 2.74, 2.76, 2.85, 3.1, 3.13, 3.16, 3.16, 3.23, 3.24]}, "next_atom_beyond_those_A": 3.95, "Voronoi_volume_A3": 16.1}, "nearest_atom_to_that_site_now_A": 2.01, "Sn_to_that_A": 3.02, "over_the_lowest_form_eV": {"r²SCAN": 2.27}}, {"form": "F", "Sn": {"height_A": -3.12, "neighbours_A": {"Mo": [2.65, 2.77, 2.79, 2.82, 2.87, 2.93, 3.01, 3.04, 3.07, 3.15, 3.32, 3.47]}, "next_atom_beyond_those_A": 3.85, "Voronoi_volume_A3": 19.2, "from_the_nearest_Mo_site_A": 0.21, "Bader_charge_e": -0.23}, "emptiest_Mo_site_before_it_was_emptied": {"height_A": -3.16, "neighbours_A": {"Mo": [2.61, 2.66, 2.68, 2.75, 2.75, 2.76, 2.78, 2.87, 3.09, 3.13, 3.16, 3.18, 3.21]}, "next_atom_beyond_those_A": 4.12, "Voronoi_volume_A3": 15.9}, "nearest_atom_to_that_site_now_A": 2.08, "Sn_to_that_A": 2.66, "over_the_lowest_form_eV": {"r²SCAN": 2.41}}], "lowest_form_over_the_lowest_state_of_Sn_here_eV": {"r²SCAN": 0.0, "PBEsol": 0.0, "RPBE": 0.0}, "main_hops": [{"hop": 1, "between_forms": ["D", "F"], "atoms_that_move_A": [["Sn", 2.67], ["Mo", 2.36], ["Mo", 0.85]], "Sn_at_the_top": {"height_A": -3.05, "neighbours_A": {"Mo": [2.61, 2.72, 2.73, 2.85, 2.88, 2.99, 3.05, 3.15, 3.23]}, "next_atom_beyond_those_A": 3.38, "Voronoi_volume_A3": 19.9, "Bader_charge_e": -0.17}, "top_over_its_two_ends_eV": {"r²SCAN": [1.18, 0.19]}, "top_over_the_lowest_form_eV": {"r²SCAN": 2.6}}, {"hop": 2, "between_forms": ["C", "one that isn't listed"], "atoms_that_move_A": [["Mo", 2.79], ["Sn", 2.5], ["Mo", 2.11]], "Sn_at_the_top": {"height_A": -3.05, "neighbours_A": {"Mo": [2.77, 2.77, 2.79, 2.79, 2.8, 2.81, 2.99, 3.16, 3.25, 3.42, 3.51, 3.56]}, "next_atom_beyond_those_A": 4.01, "Voronoi_volume_A3": 19.3, "Bader_charge_e": -0.25}, "top_over_the_lowest_form_eV": {"r²SCAN": 2.77}}, {"hop": 3, "between_forms": ["A", "one that isn't listed"], "atoms_that_move_A": [["Mo", 3.44]], "Mo_at_the_top": {"height_A": -1.11, "neighbours_A": {"Si": [2.42, 2.89], "Sn": [2.57], "Mo": [2.69, 2.71, 2.76, 3.01], "C": [2.9]}, "next_atom_beyond_those_A": 3.18, "Voronoi_volume_A3": 18.6, "Bader_charge_e": 0.14}, "top_over_the_lowest_form_eV": {"r²SCAN": 2.82}}, {"hop": 4, "between_forms": ["B", "C"], "atoms_that_move_A": [["Sn", 2.57], ["Mo", 2.53], ["Mo", 2.4], ["Mo", 2.16]], "Sn_at_the_top": {"height_A": -3.28, "neighbours_A": {"Mo": [2.58, 2.65, 2.78, 2.83, 2.87, 2.91, 2.92, 3.02, 3.27]}, "next_atom_beyond_those_A": 3.33, "Voronoi_volume_A3": 18.4, "Bader_charge_e": -0.26}, "top_over_its_two_ends_eV": {"r²SCAN": [2.19, 1.8]}, "top_over_the_lowest_form_eV": {"r²SCAN": 2.86}}, {"hop": 5, "between_forms": ["one that isn't listed", "one that isn't listed"], "atoms_that_move_A": [["Mo", 2.15]], "Mo_at_the_top": {"height_A": -2.94, "neighbours_A": {"Mo": [2.45, 2.61, 2.77, 2.79, 2.82, 2.85], "Sn": [2.8]}, "next_atom_beyond_those_A": 3.2, "Voronoi_volume_A3": 18.5, "Bader_charge_e": 0.13}, "top_over_the_lowest_form_eV": {"r²SCAN": 3.01}}, {"hop": 6, "between_forms": ["D", "E"], "atoms_that_move_A": [["Mo", 2.65], ["Mo", 2.22]], "Mo_at_the_top": {"height_A": -3.01, "neighbours_A": {"Mo": [2.46, 2.5]}, "next_atom_beyond_those_A": 2.76, "Voronoi_volume_A3": 18.1, "Bader_charge_e": 0.12}, "top_over_its_two_ends_eV": {"r²SCAN": [1.67, 0.83]}, "top_over_the_lowest_form_eV": {"r²SCAN": 3.1}}], "lowest_route_along_[-111]": {"hops_in_a_repeat": 9, "repeat_A": {"[-111]": 5.46, "[1-12]": 0.0}, "highest_hop": 4, "migration_barrier_eV": {"r²SCAN": 2.86, "PBEsol": 2.94, "RPBE": 2.78}}, "lowest_route_along_[1-12]": {"hops_in_a_repeat": 16, "repeat_A": {"[-111]": 2.73, "[1-12]": 7.72}, "highest_hop": 6, "migration_barrier_eV": {"r²SCAN": 3.1, "PBEsol": 2.94, "RPBE": 2.86}}}, {"defect": "Sn as an interstitial, or on a site beside an interstitial Mo atom", "searched": {"PET-MAD": {"starts": 265, "forms": 140, "paths": 912}, "r²SCAN": {"forms": 54, "paths": 31, "further_tops_looked_at": 17}}, "forms": [{"form": "A", "Sn": {"height_A": -1.22, "neighbours_A": {"Si": [2.54, 3.35, 3.39], "Mo": [2.69, 2.75, 2.76, 2.8, 2.93, 3.02, 3.06, 3.09, 3.25], "C": [3.31, 3.33]}, "next_atom_beyond_those_A": 3.87, "Voronoi_volume_A3": 18.6, "from_the_nearest_Mo_site_A": 1.67, "Bader_charge_e": -0.24}, "host_atoms_well_off_their_sites": 6, "over_the_lowest_form_eV": {"r²SCAN": 0.0}}, {"form": "B", "Sn": {"height_A": -1.23, "neighbours_A": {"Si": [2.55, 3.18], "Mo": [2.71, 2.75, 2.77, 2.83, 2.88, 2.89, 2.93, 2.99], "C": [3.17]}, "next_atom_beyond_those_A": 3.33, "Voronoi_volume_A3": 17.8, "from_the_nearest_Mo_site_A": 1.11, "Bader_charge_e": -0.15}, "Mo_atom_farthest_off_a_site": {"height_A": -1.3, "neighbours_A": {"Mo": [2.52, 2.58, 2.63, 2.65, 2.78, 2.99, 3.02, 3.07], "Si": [2.63, 2.91], "Sn": [2.93]}, "next_atom_beyond_those_A": 3.32, "Voronoi_volume_A3": 15.4, "from_the_nearest_Mo_site_A": 1.56}, "Sn_to_that_A": 2.93, "host_atoms_well_off_their_sites": 3, "over_the_lowest_form_eV": {"r²SCAN": 0.06}}, {"form": "C", "Sn": {"height_A": -1.22, "neighbours_A": {"Si": [2.5], "Mo": [2.69, 2.75, 2.83, 2.84, 2.91, 3.02, 3.04, 3.07]}, "next_atom_beyond_those_A": 3.26, "Voronoi_volume_A3": 18.8, "from_the_nearest_Mo_site_A": 1.31, "Bader_charge_e": -0.27}, "Mo_atom_farthest_off_a_site": {"height_A": -1.26, "neighbours_A": {"Mo": [2.52, 2.61, 2.7, 2.75, 3.02, 3.08, 3.1], "Si": [2.61, 3.08, 3.1], "Sn": [2.91]}, "next_atom_beyond_those_A": 3.31, "Voronoi_volume_A3": 17.2, "from_the_nearest_Mo_site_A": 1.67}, "Sn_to_that_A": 2.91, "host_atoms_well_off_their_sites": 6, "over_the_lowest_form_eV": {"r²SCAN": 0.09}}, {"form": "D", "Sn": {"height_A": -1.23, "neighbours_A": {"Mo": [2.64, 2.72, 2.82, 2.84, 2.94, 2.97, 3.04, 3.12], "Si": [2.65, 3.03, 3.24], "C": [3.2]}, "next_atom_beyond_those_A": 3.4, "Voronoi_volume_A3": 18.3, "from_the_nearest_Mo_site_A": 1.54, "Bader_charge_e": -0.1}, "Mo_atom_farthest_off_a_site": {"height_A": -1.23, "neighbours_A": {"Si": [2.6, 3.04, 3.18], "Mo": [2.6, 2.65, 2.66, 2.67, 2.76, 2.78, 3.05, 3.09, 3.14]}, "next_atom_beyond_those_A": 3.31, "Voronoi_volume_A3": 15.7, "from_the_nearest_Mo_site_A": 1.58}, "Sn_to_that_A": 5.45, "host_atoms_well_off_their_sites": 6, "over_the_lowest_form_eV": {"r²SCAN": 0.44}}, {"form": "E", "Sn": {"height_A": -1.21, "neighbours_A": {"Si": [2.65, 3.12, 3.21], "Mo": [2.7, 2.79, 2.79, 2.8, 2.8, 2.83, 3.02, 3.07, 3.1], "C": [3.3]}, "next_atom_beyond_those_A": 3.35, "Voronoi_volume_A3": 16.9, "from_the_nearest_Mo_site_A": 1.6, "Bader_charge_e": -0.16}, "host_atoms_well_off_their_sites": 6, "over_the_lowest_form_eV": {"r²SCAN": 0.7}}, {"form": "F", "Sn": {"height_A": -1.23, "neighbours_A": {"Mo": [2.65, 2.67, 2.69, 2.69, 2.72, 2.82, 2.93], "Si": [2.69, 2.9, 3.12], "C": [3.22]}, "next_atom_beyond_those_A": 3.43, "Voronoi_volume_A3": 16.3, "from_the_nearest_Mo_site_A": 1.39, "Bader_charge_e": -0.19}, "Mo_atom_farthest_off_a_site": {"height_A": -1.27, "neighbours_A": {"Si": [2.48], "Mo": [2.51, 2.55, 2.66, 2.74, 2.74, 2.99, 3.06], "Sn": [2.65]}, "next_atom_beyond_those_A": 3.14, "Voronoi_volume_A3": 15.5, "from_the_nearest_Mo_site_A": 1.48}, "Sn_to_that_A": 2.65, "host_atoms_well_off_their_sites": 1, "over_the_lowest_form_eV": {"r²SCAN": 0.86}}, {"form": "G", "Sn": {"height_A": -1.13, "neighbours_A": {"Mo": [2.59, 2.75, 2.78, 2.81, 2.91, 3.01, 3.06], "Si": [2.63, 2.94, 3.04], "C": [2.87]}, "next_atom_beyond_those_A": 3.38, "Voronoi_volume_A3": 17.1, "from_the_nearest_Mo_site_A": 0.4, "Bader_charge_e": -0.01}, "Mo_atom_farthest_off_a_site": {"height_A": -1.39, "neighbours_A": {"Si": [2.44], "Mo": [2.52, 2.54, 2.58, 2.58, 2.61]}, "next_atom_beyond_those_A": 2.9, "Voronoi_volume_A3": 15.3, "from_the_nearest_Mo_site_A": 1.44}, "Sn_to_that_A": 5.07, "host_atoms_well_off_their_sites": 3, "over_the_lowest_form_eV": {"r²SCAN": 1.1}}], "lowest_form_over_the_lowest_state_of_Sn_here_eV": {"r²SCAN": 1.5, "PBEsol": 2.17, "RPBE": 1.57}, "main_hops": [{"hop": 1, "between_forms": ["D", "F"], "atoms_that_move_A": [["Mo", 1.68], ["Mo", 1.59], ["Mo", 1.53], ["Mo", 1.48], ["Mo", 0.86]], "Mo_at_the_top": {"height_A": -1.36, "neighbours_A": {"Si": [2.47], "Mo": [2.51, 2.51, 2.6, 2.62, 2.86, 2.95, 2.97, 3.02]}, "next_atom_beyond_those_A": 3.35, "Voronoi_volume_A3": 15.9, "Bader_charge_e": 0.03}, "top_over_its_two_ends_eV": {"r²SCAN": [1.05, 0.64]}, "top_over_the_lowest_form_eV": {"r²SCAN": 1.5}}, {"hop": 2, "between_forms": ["F", "B"], "atoms_that_move_A": [["Mo", 2.35], ["Sn", 2.17], ["Mo", 1.96]], "Sn_at_the_top": {"height_A": -1.22, "neighbours_A": {"Si": [2.52], "Mo": [2.58, 2.66, 2.67, 2.7, 2.73, 2.87, 3.02], "C": [3.12]}, "next_atom_beyond_those_A": 3.28, "Voronoi_volume_A3": 16.4, "Bader_charge_e": -0.28}, "top_over_its_two_ends_eV": {"r²SCAN": [0.65, 1.44]}, "top_over_the_lowest_form_eV": {"r²SCAN": 1.5}}, {"hop": 3, "between_forms": ["E", "G"], "atoms_that_move_A": [["Mo", 1.94], ["Mo", 1.58], ["Sn", 1.55], ["Mo", 1.41]], "Sn_at_the_top": {"height_A": -1.19, "neighbours_A": {"Mo": [2.59, 2.7, 2.74, 2.75, 2.82, 2.9, 2.95, 3.09], "Si": [2.73, 2.8], "C": [3.04]}, "next_atom_beyond_those_A": 3.46, "Voronoi_volume_A3": 16.5, "Bader_charge_e": -0.09}, "top_over_its_two_ends_eV": {"r²SCAN": [1.08, 0.69]}, "top_over_the_lowest_form_eV": {"r²SCAN": 1.78}}], "lowest_route_along_[-111]": {"hops_in_a_repeat": 9, "repeat_A": {"[-111]": 5.46, "[1-12]": 0.0}, "highest_hop": 2, "migration_barrier_eV": {"r²SCAN": 1.5, "PBEsol": 1.1, "RPBE": 1.39}}, "lowest_route_along_[1-12]": {"hops_in_a_repeat": 14, "repeat_A": {"[-111]": 2.73, "[1-12]": 7.72}, "highest_hop": 3, "migration_barrier_eV": {"r²SCAN": 1.78, "PBEsol": 1.46, "RPBE": 1.63}}}], "result": {"in the perfect crystal": {"carried_in_r²SCAN_by": "Sn in place of Mo, with one Mo vacancy", "activation_energy_eV": {"r²SCAN": 4.16, "PBEsol": 3.99, "RPBE": 3.71}}, "along [-111]": {"carried_in_r²SCAN_by": "Sn in place of Mo, with one Mo vacancy", "activation_energy_eV": {"r²SCAN": 2.86, "PBEsol": 2.94, "RPBE": 2.78}}, "along [1-12]": {"carried_in_r²SCAN_by": "Sn in place of Mo, with one Mo vacancy", "activation_energy_eV": {"r²SCAN": 3.1, "PBEsol": 2.94, "RPBE": 2.86}}, "segregation_energy_eV_negative_if_bound": {"r²SCAN": -0.24, "PBEsol": -0.23, "RPBE": -0.35}, "easiest_top_over_the_lowest_state_in_the_perfect_crystal_eV": {"r²SCAN": 2.62, "PBEsol": 2.72, "RPBE": 2.43}, "easiest_direction_less_the_perfect_crystal_eV": {"r²SCAN": -1.29, "PBEsol": -1.05, "RPBE": -0.94}, "agreement": "The methods agree on the sign. In r²SCAN, PBEsol and RPBE the activation energy is lower along the interface. They span 0.35 eV, or 27% of the largest.", "with_the_segregation_energy_counted": {"about": "That difference plus the segregation energy is the change in the activation energy of the flux of Sn, while it's dilute and in equilibrium with the perfect crystal. A strongly bound one soon fills its sites, and then gains less.", "easiest_direction_less_the_perfect_crystal_eV": {"r²SCAN": -1.53, "PBEsol": -1.28, "RPBE": -1.28}, "agreement": "The methods agree on the sign. In r²SCAN, PBEsol and RPBE that flux has a lower activation energy along the interface. They span 0.25 eV, or 16% of the largest."}, "log10_rates": {"about": "The common logarithm of (kT/h) exp(−E/kT), per second, with that activation energy as E. The prefactor is assumed, and entropies and correlation are left out, so it may be off by a few powers of ten.", "at_100_C": {"easiest direction": {"r²SCAN": -25.7, "PBEsol": -26.8, "RPBE": -24.7, "spread": 2.1}, "perfect crystal": {"r²SCAN": -43.3, "PBEsol": -41.0, "RPBE": -37.2, "spread": 6.1}}, "at_400_C": {"easiest direction": {"r²SCAN": -8.3, "PBEsol": -8.9, "RPBE": -7.7, "spread": 1.2}, "perfect crystal": {"r²SCAN": -18.0, "PBEsol": -16.7, "RPBE": -14.6, "spread": 3.4}}}}, "structures": {"of": "Sn in place of Mo, with one Mo vacancy, at the interface, relaxed in r²SCAN", "cell_A": [[-2.7286, 7.7175, 0.0], [-10.9142, 0.0, 0.0], [0.1092, -0.5503, 23.1472]], "interface_at_z_A": 11.57, "symbols": "Si Si Si Si Si Si Si Si Si Si C C C C C C C C C C Mo Mo Mo Mo Mo Mo Mo Mo Mo Mo Mo Mo Si Si Si Si Si Si Si Si Si Si C C C C C C C C C C Si Si Si Si Si Si Si Si Si Si C C C C C C C C C C Si Si Si Si Si Si Si Si Si Si C C C C C C C C C C Mo Mo Mo Mo Mo Mo Mo Mo Mo Mo Mo Mo Mo Mo Mo Mo Mo Mo Mo Mo Mo Mo Mo Mo Mo Mo Mo Mo Mo Mo Mo Mo Mo Mo Mo Mo Mo Mo Mo Mo Mo Mo Mo Mo Mo Mo Mo Mo Mo Mo Mo Mo Mo Mo Mo Mo Sn", "lowest_form_A": [[2.73, -4.57, 20.08], [2.73, -1.49, 20.02], [5.46, -6.15, 20.09], [5.44, -3.02, 20.08], [8.15, -7.68, 20.03], [8.19, -4.57, 20.08], [8.18, -1.49, 20.02], [10.92, -6.15, 20.09], [10.9, -3.02, 20.08], [2.69, -7.68, 20.03], [3.64, -3.02, 20.58], [6.36, -7.69, 20.55], [6.38, -4.57, 20.77], [6.39, -1.48, 20.67], [9.07, -6.13, 20.8], [9.09, -3.02, 20.58], [11.82, -7.69, 20.55], [11.84, -4.57, 20.77], [0.93, -1.48, 20.67], [3.62, -6.13, 20.8], [1.3, -2.69, 22.59], [3.32, -7.82, 22.62], [2.3, -5.28, 22.69], [4.06, -2.7, 22.7], [6.01, -7.83, 22.69], [5.06, -5.27, 22.64], [6.76, -2.69, 22.59], [8.78, -7.82, 22.62], [7.76, -5.28, 22.69], [9.51, -2.7, 22.7], [11.47, -7.83, 22.69], [10.52, -5.27, 22.64], [2.57, -7.61, 12.47], [2.6, -4.56, 12.52], [2.6, -1.46, 12.5], [5.36, -6.11, 12.53], [5.32, -3.01, 12.55], [8.1, -7.63, 12.57], [8.06, -4.54, 12.55], [8.09, -1.42, 12.46], [10.82, -6.1, 12.48], [10.77, -2.97, 12.53], [3.54, -6.1, 13.12], [3.52, -3.01, 13.14], [6.27, -7.64, 13.15], [6.26, -4.56, 13.15], [6.28, -1.46, 13.15], [9.01, -6.08, 13.14], [8.97, -2.99, 13.14], [11.71, -7.62, 13.13], [11.71, -4.54, 13.12], [0.79, -1.43, 13.13], [0.83, -1.46, 15.02], [3.56, -6.1, 15.02], [3.56, -3.02, 15.03], [6.29, -7.65, 15.04], [6.29, -4.56, 15.04], [6.3, -1.48, 15.04], [9.03, -6.1, 15.03], [9.02, -3.01, 15.03], [11.74, -7.64, 15.02], [11.74, -4.56, 15.02], [4.48, -7.64, 15.63], [4.48, -4.56, 15.64], [4.49, -1.48, 15.64], [7.21, -6.11, 15.64], [7.21, -3.03, 15.64], [9.94, -7.64, 15.64], [9.94, -4.55, 15.64], [9.94, -1.47, 15.63], [12.66, -6.1, 15.63], [1.75, -3.02, 15.62], [1.78, -3.03, 17.53], [4.51, -7.65, 17.53], [4.5, -4.57, 17.56], [4.51, -1.49, 17.54], [7.23, -6.11, 17.55], [7.24, -3.03, 17.54], [9.97, -7.65, 17.53], [9.96, -4.56, 17.55], [9.96, -1.49, 17.54], [12.68, -6.11, 17.55], [2.69, -1.49, 18.11], [5.41, -6.1, 18.17], [5.44, -3.03, 18.16], [8.17, -7.66, 18.14], [8.15, -4.58, 18.17], [8.15, -1.49, 18.11], [10.87, -6.1, 18.17], [10.9, -3.03, 18.16], [2.71, -7.65, 18.14], [2.69, -4.58, 18.17], [11.3, -3.43, 1.72], [10.42, -0.86, 1.73], [12.24, -6.0, 1.69], [3.11, -3.45, 1.68], [2.2, -0.88, 1.72], [4.05, -6.02, 1.73], [5.85, -3.43, 1.72], [4.96, -0.87, 1.74], [6.79, -6.0, 1.69], [8.56, -3.45, 1.69], [7.66, -0.88, 1.73], [9.51, -6.02, 1.73], [10.42, -4.74, 3.94], [9.51, -2.16, 3.96], [11.33, -7.32, 3.96], [2.23, -4.75, 3.94], [1.33, -2.17, 3.94], [3.14, -7.31, 3.94], [4.96, -4.73, 3.92], [4.06, -2.16, 3.95], [5.87, -7.31, 3.96], [7.7, -4.74, 3.96], [6.8, -2.16, 3.96], [8.6, -7.31, 3.95], [9.54, -6.05, 6.2], [8.63, -3.46, 6.17], [7.72, -0.88, 6.18], [12.25, -6.04, 6.18], [11.36, -3.49, 6.16], [10.44, -0.9, 6.16], [4.04, -6.02, 6.16], [3.17, -3.47, 6.16], [2.27, -0.89, 6.13], [6.79, -6.01, 6.15], [5.88, -3.46, 6.17], [4.98, -0.89, 6.17], [8.53, -7.34, 8.46], [7.72, -4.76, 8.43], [6.91, -2.24, 8.43], [10.41, -4.73, 8.44], [9.66, -2.22, 8.4], [3.21, -7.38, 8.38], [2.28, -4.79, 8.46], [5.82, -7.26, 8.34], [4.97, -4.72, 8.42], [4.13, -2.12, 8.42], [8.86, -3.06, 10.64], [3.44, -3.05, 10.62], [6.1, -1.48, 10.67], [1.44, -2.26, 8.4], [6.53, -7.77, 10.62], [14.29, -9.12, 10.63], [9.03, -6.01, 10.65], [3.66, -6.06, 10.63], [6.26, -4.52, 10.64], [11.72, -4.39, 10.65], [11.34, -7.36, 8.96]], "top_of_the_easiest_route_A": [[2.73, -4.57, 20.08], [2.73, -1.49, 20.02], [5.46, -6.15, 20.09], [5.44, -3.02, 20.08], [8.15, -7.68, 20.03], [8.19, -4.57, 20.08], [8.18, -1.49, 20.02], [10.92, -6.15, 20.09], [10.9, -3.02, 20.08], [2.69, -7.68, 20.03], [3.64, -3.02, 20.58], [6.36, -7.69, 20.55], [6.38, -4.57, 20.77], [6.39, -1.48, 20.67], [9.07, -6.13, 20.8], [9.09, -3.02, 20.58], [11.82, -7.69, 20.55], [11.84, -4.57, 20.77], [0.93, -1.48, 20.67], [3.62, -6.13, 20.8], [1.3, -2.69, 22.59], [3.32, -7.82, 22.62], [2.3, -5.28, 22.69], [4.06, -2.7, 22.7], [6.01, -7.83, 22.69], [5.06, -5.27, 22.64], [6.76, -2.69, 22.59], [8.78, -7.82, 22.62], [7.76, -5.28, 22.69], [9.51, -2.7, 22.7], [11.47, -7.83, 22.69], [10.52, -5.27, 22.64], [2.51, -7.62, 12.52], [2.55, -4.57, 12.56], [2.49, -1.52, 12.6], [5.28, -6.1, 12.51], [5.28, -3.01, 12.53], [7.99, -7.63, 12.51], [8.01, -4.55, 12.52], [8.04, -1.4, 12.44], [10.76, -6.13, 12.46], [10.71, -3.01, 12.54], [3.47, -6.1, 13.15], [3.47, -3.03, 13.17], [6.18, -7.66, 13.13], [6.2, -4.56, 13.14], [6.21, -1.45, 13.12], [8.93, -6.09, 13.12], [8.9, -2.99, 13.12], [11.67, -7.63, 13.17], [11.65, -4.56, 13.14], [0.7, -1.47, 13.17], [0.78, -1.48, 15.05], [3.52, -6.11, 15.04], [3.52, -3.03, 15.05], [6.24, -7.66, 15.03], [6.24, -4.57, 15.03], [6.26, -1.47, 15.02], [8.98, -6.11, 15.02], [8.97, -3.01, 15.02], [11.7, -7.65, 15.05], [11.7, -4.57, 15.03], [4.44, -7.65, 15.64], [4.44, -4.57, 15.65], [4.45, -1.48, 15.63], [7.17, -6.11, 15.63], [7.17, -3.03, 15.62], [9.9, -7.64, 15.63], [9.89, -4.56, 15.63], [9.89, -1.48, 15.65], [12.62, -6.11, 15.65], [1.71, -3.03, 15.64], [1.75, -3.04, 17.54], [4.49, -7.66, 17.54], [4.48, -4.57, 17.56], [4.49, -1.49, 17.54], [7.2, -6.12, 17.55], [7.21, -3.03, 17.53], [9.94, -7.66, 17.53], [9.93, -4.57, 17.55], [9.94, -1.49, 17.55], [12.66, -6.11, 17.56], [2.67, -1.49, 18.11], [5.39, -6.11, 18.17], [5.42, -3.04, 18.16], [8.15, -7.66, 18.14], [8.12, -4.58, 18.16], [8.12, -1.49, 18.11], [10.85, -6.1, 18.17], [10.87, -3.04, 18.16], [2.69, -7.66, 18.14], [2.67, -4.58, 18.17], [11.33, -3.42, 1.72], [10.45, -0.86, 1.73], [12.27, -6.0, 1.7], [3.12, -3.44, 1.68], [2.22, -0.87, 1.74], [4.07, -6.01, 1.73], [5.86, -3.42, 1.71], [4.98, -0.86, 1.73], [6.81, -5.99, 1.68], [8.59, -3.44, 1.68], [7.69, -0.87, 1.72], [9.54, -6.01, 1.72], [10.47, -4.72, 3.94], [9.57, -2.14, 3.95], [11.39, -7.3, 3.96], [2.28, -4.74, 3.98], [1.38, -2.16, 3.96], [3.18, -7.29, 3.96], [4.99, -4.71, 3.92], [4.11, -2.15, 3.96], [5.91, -7.3, 3.93], [7.74, -4.7, 3.9], [6.84, -2.15, 3.94], [8.64, -7.29, 3.91], [9.6, -5.98, 6.1], [8.7, -3.43, 6.17], [7.78, -0.88, 6.12], [12.28, -6.06, 6.26], [11.42, -3.45, 6.2], [10.53, -0.88, 6.19], [4.13, -6.03, 6.2], [3.22, -3.46, 6.19], [2.34, -0.88, 6.14], [6.88, -5.93, 6.03], [5.96, -3.44, 6.15], [5.09, -0.87, 6.18], [7.87, -4.73, 8.41], [6.98, -2.29, 8.46], [9.67, -7.33, 8.46], [10.5, -4.72, 8.48], [9.65, -2.0, 8.41], [3.34, -7.38, 8.46], [2.33, -4.79, 8.47], [1.53, -2.23, 8.47], [5.01, -4.72, 8.44], [4.3, -2.18, 8.45], [8.9, -3.02, 10.6], [3.4, -3.04, 10.64], [6.08, -1.4, 10.66], [0.51, -1.39, 10.64], [6.01, -7.94, 10.74], [11.51, -7.63, 10.08], [8.97, -6.05, 10.61], [3.52, -6.04, 10.64], [6.25, -4.46, 10.64], [11.72, -4.44, 10.69], [6.35, -7.21, 8.29]]}, "notes_on_the_results": {"doubts": ["For Sn in place of Mo, with one Mo vacancy, at the interface: its highest hop along [-111] moves 4 atoms at once, by 9.7 Å in all, in a cell only 8.2 Å wide, so its barrier may depend on that width.", "For Sn as an interstitial, or on a site beside an interstitial Mo atom, at the interface: its highest hop along [-111] moves 3 atoms at once, by 6.5 Å in all, in a cell only 8.2 Å wide, so its barrier may depend on that width.", "For Sn as an interstitial, or on a site beside an interstitial Mo atom, at the interface: its highest hop along [1-12] moves 4 atoms at once, by 6.5 Å in all, in a cell only 8.2 Å wide, so its barrier may depend on that width."]}, "run_times": ["search for forms and paths on the learned potential PET-MAD, 44 runs (127 to 151 atoms): 1 to 3,852 s each on 8 vCPUs (AMD EPYC, AMD EPYC 9755).", "search for forms and paths on the learned potential PET-MAD, 3 runs (149 to 151 atoms): 78 to 8,861 s each on 16 vCPUs (AMD EPYC 9755).", "force constants on the learned potential PET-MAD, from which DFT's optimiser starts, 38 runs (149 to 151 atoms): 39 to 476 s each on 8 vCPUs (AMD EPYC 9755).", "r²SCAN relaxations of forms, paths and saddles in the DFT code, 50 runs (149 to 151 atoms): 10 to 282 s each on one H100.", "r²SCAN single point, with a search for lower electronic states, in the DFT code, 30 runs (127 to 151 atoms): 33 to 63 s each on one H100.", "PBEsol stresses of the perfect crystal, for its lattice, in the DFT code (1 atoms): 5 s on 16 vCPUs (AMD EPYC).", "PBEsol single point, with a search for lower electronic states, in the DFT code, 13 runs (127 to 151 atoms): 20 to 31 s each on one H100.", "RPBE stresses of the perfect crystal, for its lattice, in the DFT code (1 atoms): 4 s on 16 vCPUs (AMD EPYC).", "RPBE single point, with a search for lower electronic states, in the DFT code, 13 runs (127 to 151 atoms): 19 to 44 s each on one H100.", "r²SCAN single point, with a search for lower electronic states, in the DFT code (150 atoms): 35 s on one H200.", "PBEsol single point, with a search for lower electronic states, in the DFT code, 2 runs (128 to 150 atoms): 23 to 24 s each on one H200.", "RPBE single point, with a search for lower electronic states, in the DFT code, 2 runs (128 to 150 atoms): 18 to 21 s each on one H200.", "r²SCAN relaxations of forms, paths and saddles in the DFT code, 5 runs (127 to 128 atoms): 363 to 1,243 s each on 8 vCPUs (AMD EPYC 9755).", "r²SCAN single point, with a search for lower electronic states, in the DFT code (128 atoms): 265 s on 16 vCPUs (AMD EPYC)."]}